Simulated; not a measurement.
{"material": "amorphous SiO₂/largely crystalline HfO₂ with an oxide layer of 75% Dy and 25% B", "family": "dipole layers between amorphous silica and largely crystalline hafnia", "design": {"dopant": "Dy", "codopant": "B", "share": 25}, "added_cations_1e14_per_cm2": {"B": 1.81, "Dy": 5.44}, "method": "Learned potentials made this structure. NEP89 quenched the two films, and PET-MAD relaxed them, and then, with every mass set to 25 u, melted the middle of the stack at 5000 K, held it at 3200 K for 4.5 ps, cooled it to 1400 K in 9 ps and then to 100 K, and relaxed it. r²SCAN in our DFT code at 500 eV (PAW, Γ point, dipole correction) then relaxed it for up to 12 steps, towards 0.12 eV/Å. Atoms tagged 0 stayed where the potentials put them, and those tagged 2 moved as one body. The undoped stacks' and crystalline oxides' values were calculated beforehand in our DFT code, with the same PAW files. A threshold shift is the vacuum step of a blank, which is the same stack with a layer of HfO₂, less this stack's. The learned potential is poor for open 4f shells, so it melted Y in place of Dy, and only the DFT relaxation tells the two apart. There Dy is trivalent, with its 4f electrons held in the core, so their levels are left out of the gap.", "check_against_measurements": "This method missed its check: for six elements, differences between mean shifts were 0.32 V off, where 0.25 was allowed and predicting no change gives 0.44. That supports a large change's direction, and not its size. The other quantities are unchecked. No measured shift was compared for B. Measured with Dy alone, in other stacks: about −0.25 V from a 1 nm cap, of which an unknown share reached the interface (Van Elshocht et al., Journal of Vacuum Science and Technology B 27, 209, 2009).", "limits": "There is no silicon channel, gate metal or fixed charge, and the layer was put at the interface by hand. The potentials have no explicit long-range electrostatics. PET-MAD's energies favour large dipoles more than r²SCAN's do, so it probably exaggerates differences between layers. The slab's free faces can set its gap. The melt's height is fixed by an assumed volume for each oxide, which the added thickness mostly repeats.", "note": "This is one small glass. Its step scatters from glass to glass by 0.6 to 1.2 V, depending on the layer, so only the mean of many is a prediction. A state's shares are as our DFT code divides it among the atoms, and another division would give other shares.", "caution": "Some of these results are doubtful; see the notes after them.", "zero_of_the_shifts": "The blank only adds HfO₂ to HfO₂, which should shift nothing, yet its vacuum step lies 0.26 ± 0.05 V from that of the stack with no layer, for an unknown cause. So the zero of these shifts is unsure by about that much, and those from the blank were mostly more negative than the measured ones. This layer's mean shift is negative from the blank and positive from the stack with no layer, so the calculation doesn't show which way it moves a threshold.", "threshold_shift_of_all_cells_V": {"mean": -0.259, "standard_error": 0.069, "cells": 128, "mean_from_the_stack_with_no_layer": 0.006}, "r2SCAN": {"vacuum_step_hafnia_less_silica_eV": 0.476, "slab_gap_eV": 3.259, "highest_filled_state_shares": {"Si": 0.0, "O": 0.95, "Hf": 0.04, "Dy": 0.01, "B": 0.0}, "lowest_empty_state_shares": {"Si": 0.09, "O": 0.51, "Hf": 0.0, "Dy": 0.4, "B": 0.0}, "threshold_shift_V": -2.002, "largest_force_left_eV_per_angstrom": 0.107, "dopants": {"B": {"effective_coordination_number": 2.95, "oxygen_bond_angstrom": 1.371, "share_of_its_oxygens_on_Si": 0.17, "share_of_its_oxygens_on_Hf": 0.33}, "Dy": {"effective_coordination_number": 5.23, "oxygen_bond_angstrom": 2.241, "share_of_its_oxygens_on_Si": 0.27, "share_of_its_oxygens_on_Hf": 0.63}}, "Si_O_Si_bridges": 44, "oxygens_on_one_Si": 8, "O_O_bonds": 0}, "structure_from_the_learned_potentials": {"cell_angstrom": [10.5, 10.5, 29.0], "elements": "Si Si O O Si O Si O Si Si O O O O O O Si O O Si O O Si O O O O O Si O O O O Si O O Si Si O O Si O Si Si O O Si Si O O O O O O Si O O O O O O O Si O O Si O Si Si O O Si O O O Hf Hf O Hf Hf O Hf Hf O O O O O O Hf O O O O O O O O O Hf Hf O O O Hf Hf O O O Hf O O O O Hf O Hf O O Hf Hf O Hf Hf Hf Hf O O O O O Hf O Hf O O O O O Hf O O O Hf O O O O Dy O O B O Dy O Dy O O Dy O O Dy Dy B", "tags": "10101111000111100010000110110000000110011110001110101001110001100001000111221222111212212211122122212112111212222121112212112121112222112121112211111111111111111111", "positions_angstrom": [[0.032, 4.987, 10.879], [3.743, 7.962, 6.116], [5.973, 2.771, 11.917], [6.683, 7.696, 8.011], [9.806, 3.603, 13.308], [1.326, 7.935, 9.392], [8.605, 9.713, 11.348], [2.699, 5.604, 9.156], [7.82, 4.75, 7.169], [2.595, 2.684, 7.446], [5.491, 1.182, 6.282], [3.123, 3.05, 12.084], [3.108, 4.934, 13.886], [3.136, 4.26, 18.037], [8.095, 0.586, 10.711], [7.615, 5.301, 8.688], [2.109, 6.927, 8.426], [10.08, 1.79, 8.282], [5.667, 9.596, 10.344], [6.416, 6.373, 8.896], [4.412, 10.348, 8.244], [3.906, 3.559, 7.765], [4.159, 0.345, 6.708], [7.502, 8.71, 11.915], [9.629, 8.872, 10.45], [9.396, 4.462, 7.006], [8.949, 3.748, 14.589], [4.333, 1.372, 10.478], [6.806, 7.455, 6.399], [1.114, 6.364, 7.294], [6.284, 1.548, 8.779], [2.072, 2.208, 8.882], [2.573, 7.153, 5.264], [4.028, 4.717, 8.886], [5.128, 5.672, 8.233], [10.49, 3.606, 9.975], [10.208, 7.802, 9.446], [6.64, 1.864, 7.213], [7.368, 5.939, 6.144], [10.018, 6.26, 10.015], [1.608, 10.11, 14.494], [9.377, 4.587, 12.011], [0.082, 0.897, 12.324], [9.496, 8.738, 6.471], [3.752, 9.564, 5.816], [1.523, 3.654, 6.772], [4.497, 2.797, 11.259], [0.586, 2.152, 9.503], [4.587, 4.073, 10.233], [0.493, 5.216, 5.076], [6.195, 6.94, 10.399], [6.892, 3.44, 6.936], [5.67, 9.671, 16.142], [9.544, 8.254, 8.032], [1.056, 6.641, 5.702], [7.779, 5.707, 16.443], [9.579, 10.121, 12.629], [0.537, 1.129, 10.767], [3.296, 7.754, 7.68], [2.926, 1.389, 6.555], [8.011, 1.134, 6.816], [1.321, 0.752, 13.314], [2.225, 4.227, 12.793], [10.473, 7.84, 5.519], [5.292, 7.533, 5.784], [9.605, 1.288, 6.788], [10.063, 10.273, 6.406], [5.214, 0.412, 9.526], [0.107, 3.94, 6.068], [7.954, 8.522, 5.929], [10.096, 2.412, 5.68], [6.002, 8.305, 11.351], [0.456, 2.296, 20.154], [0.499, 9.421, 20.244], [1.913, 4.107, 22.107], [8.633, 0.606, 23.489], [7.054, 2.392, 18.712], [4.631, 7.611, 21.913], [3.386, 0.608, 23.498], [6.047, 2.357, 22.388], [3.107, 10.232, 15.047], [3.423, 4.647, 15.884], [4.378, 4.152, 19.76], [9.884, 4.11, 21.903], [8.513, 9.226, 19.526], [9.883, 0.609, 21.906], [4.682, 2.361, 23.865], [3.165, 9.501, 20.034], [4.632, 0.612, 21.911], [0.8, 5.858, 22.388], [1.617, 5.4, 16.392], [8.374, 3.882, 18.152], [5.807, 2.336, 20.299], [9.881, 7.609, 21.904], [1.912, 7.61, 22.108], [2.999, 0.414, 17.882], [9.93, 2.36, 23.863], [7.49, 9.359, 23.912], [7.49, 5.854, 23.918], [7.097, 9.516, 17.801], [6.047, 9.358, 22.39], [0.463, 4.298, 18.366], [0.46, 10.46, 15.704], [2.24, 2.358, 23.924], [9.695, 7.63, 19.833], [9.531, 0.578, 19.737], [3.23, 5.822, 19.959], [2.241, 9.358, 23.923], [8.484, 9.061, 16.598], [3.385, 7.608, 23.5], [7.162, 0.608, 22.097], [4.632, 4.115, 21.913], [1.912, 0.608, 22.11], [0.368, 0.368, 18.047], [0.799, 2.358, 22.392], [5.8, 9.567, 20.156], [6.968, 5.679, 18.305], [5.784, 4.014, 18.227], [9.931, 9.354, 23.863], [8.636, 7.604, 23.49], [9.641, 4.09, 19.828], [7.489, 2.355, 23.912], [4.429, 0.6, 19.815], [1.817, 9.27, 18.617], [0.798, 9.357, 22.392], [1.838, 5.95, 18.475], [7.162, 4.108, 22.098], [8.467, 2.334, 20.182], [8.186, 0.824, 18.154], [4.682, 6.099, 15.921], [7.159, 7.606, 22.105], [3.385, 4.108, 23.499], [9.931, 5.855, 23.86], [8.635, 4.105, 23.488], [0.517, 5.886, 20.288], [2.962, 7.704, 18.086], [4.682, 5.859, 23.875], [9.552, 6.502, 15.197], [2.239, 5.858, 23.919], [4.293, 0.711, 16.376], [3.933, 2.597, 15.946], [5.848, 5.734, 20.175], [4.684, 9.36, 23.869], [6.045, 5.856, 22.396], [1.082, 8.685, 14.076], [9.505, 2.141, 12.565], [5.598, 0.931, 18.066], [3.332, 2.353, 19.905], [7.809, 2.615, 10.978], [8.541, 5.986, 19.554], [7.42, 7.353, 14.668], [8.184, 6.501, 15.407], [6.337, 7.599, 18.16], [5.3, 7.839, 14.834], [0.904, 3.6, 13.54], [1.795, 2.476, 18.384], [0.326, 2.222, 16.569], [5.098, 8.071, 12.623], [9.515, 8.637, 14.79], [1.468, 5.137, 11.612], [0.454, 7.632, 18.294], [9.93, 4.525, 16.358], [4.584, 7.663, 19.683], [0.297, 0.899, 16.721]]}, "structure_after_r2SCAN": {"cell_angstrom": [10.5, 10.5, 29.0], "elements": "Si Si O O Si O Si O Si Si O O O O O O Si O O Si O O Si O O O O O Si O O O O Si O O Si Si O O Si O Si Si O O Si Si O O O O O O Si O O O O O O O Si O O Si O Si Si O O Si O O O Hf Hf O Hf Hf O Hf Hf O O O O O O Hf O O O O O O O O O Hf Hf O O O Hf Hf O O O Hf O O O O Hf O Hf O O Hf Hf O Hf Hf Hf Hf O O O O O Hf O Hf O O O O O Hf O O O Hf O O O O Dy O O B O Dy O Dy O O Dy O O Dy Dy B", "tags": "10101111000111100010000110110000000110011110001110101001110001100001000111221222111212212211122122212112111212222121112212112121112222112121112211111111111111111111", "positions_angstrom": [[0.0, 5.064, 10.803], [3.743, 7.962, 6.116], [5.93, 2.777, 11.987], [6.683, 7.696, 8.011], [9.828, 3.756, 13.304], [1.345, 7.95, 9.384], [8.672, 9.807, 11.333], [2.702, 5.6, 9.141], [7.82, 4.75, 7.169], [2.595, 2.684, 7.446], [5.491, 1.182, 6.282], [3.102, 3.16, 12.049], [3.121, 5.246, 13.67], [3.237, 4.912, 17.807], [8.115, 0.706, 10.786], [7.615, 5.301, 8.688], [2.109, 6.927, 8.426], [10.08, 1.79, 8.282], [5.737, 9.635, 10.272], [6.416, 6.373, 8.896], [4.412, 10.348, 8.244], [3.906, 3.559, 7.765], [4.159, 0.345, 6.708], [7.604, 8.715, 11.756], [9.741, 9.067, 10.392], [9.396, 4.462, 7.006], [8.948, 4.064, 14.536], [4.33, 1.392, 10.485], [6.806, 7.455, 6.399], [1.114, 6.364, 7.294], [6.284, 1.548, 8.779], [2.072, 2.208, 8.882], [2.573, 7.153, 5.264], [4.028, 4.717, 8.886], [5.128, 5.672, 8.233], [10.496, 3.724, 9.844], [10.226, 7.89, 9.458], [6.64, 1.864, 7.213], [7.368, 5.939, 6.144], [9.95, 6.369, 10.014], [1.808, 10.488, 14.471], [9.359, 4.612, 11.919], [0.096, 1.04, 12.324], [9.496, 8.738, 6.471], [3.752, 9.564, 5.816], [1.523, 3.654, 6.772], [4.484, 2.824, 11.272], [0.57, 2.239, 9.474], [4.634, 4.062, 10.206], [0.493, 5.216, 5.076], [6.188, 6.958, 10.393], [6.892, 3.44, 6.936], [5.85, 10.343, 16.006], [9.544, 8.254, 8.032], [1.056, 6.641, 5.702], [7.784, 6.245, 16.208], [9.64, 10.224, 12.628], [0.476, 1.278, 10.762], [3.296, 7.754, 7.68], [2.926, 1.389, 6.555], [8.011, 1.134, 6.816], [1.413, 0.985, 13.197], [2.236, 4.401, 12.697], [10.473, 7.84, 5.519], [5.292, 7.533, 5.784], [9.605, 1.288, 6.788], [10.063, 10.273, 6.406], [5.214, 0.444, 9.519], [0.107, 3.94, 6.068], [7.954, 8.522, 5.929], [10.096, 2.412, 5.68], [6.066, 8.373, 11.299], [0.568, 3.009, 19.946], [0.625, 10.093, 20.025], [2.034, 4.813, 21.886], [8.754, 1.312, 23.268], [7.166, 3.08, 18.51], [4.753, 8.318, 21.693], [3.507, 1.314, 23.278], [6.168, 3.064, 22.167], [3.338, 10.695, 14.889], [3.486, 5.236, 15.686], [4.488, 4.835, 19.546], [10.005, 4.816, 21.682], [8.619, 9.92, 19.412], [10.004, 1.315, 21.686], [4.803, 3.068, 23.644], [3.282, 10.188, 19.81], [4.753, 1.318, 21.69], [0.921, 6.564, 22.168], [1.68, 6.018, 16.157], [8.504, 4.551, 17.949], [5.917, 3.034, 20.086], [10.002, 8.316, 21.683], [2.034, 8.316, 21.888], [3.09, 1.097, 17.655], [10.052, 3.067, 23.642], [7.612, 10.065, 23.692], [7.611, 6.56, 23.697], [7.187, 10.181, 17.701], [6.168, 10.064, 22.17], [0.572, 4.963, 18.153], [0.7, 10.992, 15.65], [2.361, 3.065, 23.703], [9.822, 8.328, 19.615], [9.628, 1.267, 19.562], [3.333, 6.499, 19.704], [2.362, 10.065, 23.702], [8.646, 9.603, 16.611], [3.506, 8.315, 23.28], [7.283, 1.314, 21.876], [4.753, 4.822, 21.692], [2.033, 1.315, 21.89], [0.472, 1.078, 17.903], [0.921, 3.064, 22.171], [5.932, 10.272, 19.851], [7.067, 6.36, 18.112], [5.894, 4.697, 18.024], [10.053, 10.061, 23.642], [8.757, 8.311, 23.269], [9.76, 4.782, 19.624], [7.61, 3.062, 23.691], [4.53, 1.296, 19.607], [1.931, 9.954, 18.399], [0.92, 10.064, 22.171], [1.934, 6.634, 18.229], [7.284, 4.814, 21.877], [8.574, 3.035, 19.984], [8.277, 1.487, 17.983], [4.74, 6.681, 15.714], [7.28, 8.312, 21.884], [3.506, 4.814, 23.279], [10.052, 6.562, 23.639], [8.756, 4.812, 23.267], [0.637, 6.591, 20.048], [3.074, 8.393, 17.853], [4.803, 6.565, 23.654], [9.555, 6.936, 14.907], [2.36, 6.565, 23.699], [4.435, 1.358, 16.198], [4.037, 3.202, 15.708], [5.955, 6.426, 19.955], [4.805, 10.067, 23.648], [6.166, 6.562, 22.175], [1.283, 9.028, 14.216], [9.5, 2.243, 12.665], [5.682, 1.665, 17.856], [3.438, 3.042, 19.696], [7.794, 2.723, 11.108], [8.663, 6.689, 19.312], [7.489, 8.01, 14.557], [8.188, 7.027, 15.175], [6.394, 8.248, 17.934], [5.359, 8.474, 14.784], [0.924, 3.798, 13.483], [1.898, 3.149, 18.19], [0.469, 2.83, 16.317], [5.153, 8.313, 12.577], [9.685, 9.087, 14.858], [1.442, 5.234, 11.492], [0.557, 8.322, 18.04], [9.976, 5.088, 16.186], [4.675, 8.34, 19.46], [0.461, 1.523, 16.561]]}, "notes_on_the_results": {"known_limit": "Where our DFT code holds a lanthanide's 4f shell in the core, it uses pslibrary's PAW files with an added f projector. That projector was set by agreement with VASP, so a repeat in VASP isn't wholly independent. "}, "run_times": ["melt and quench of 2 cells with the learned potential PET-MAD, 64 runs (164 atoms): 3,274 to 5,510 s each on 4 vCPUs (AMD EPYC).", "r²SCAN relaxation in our DFT code, 128 runs (164 atoms): 138 to 979 s each on 16 vCPUs (AMD EPYC, Intel Xeon).", "HSE06 single point in our DFT code, 4 runs (164 atoms): 504 to 807 s each on 16 vCPUs (AMD EPYC)."]}